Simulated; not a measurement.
{"formula": "NaZnHP2O7", "space_group": "P-1", "property": "dielectric response", "method": {"name": "r²SCAN perturbation theory, at 0 K", "program": "dft"}, "notes": ["Any group that turns in the real crystal, and would add to the static permittivity, is held here in one orientation.", "The indices and the reflectance, at normal incidence, hold well below the gap and above the vibrations, and the polarisability is by Clausius and Mossotti's relation. A single permittivity is a mean over directions, and the single index and the reflectance follow from the mean electronic permittivity. The principal indices are listed lowest first, and the birefringence is their spread.", "Tensors have x along a and y in the plane of a and b, and a Born tensor is that of the atom at its site's listed position, with a row for each direction of the field. An element's sites are numbered in the structure's order.", "The listed frequencies are harmonic, at Γ and transverse, with each degenerate set given once. Stability away from Γ wasn't calculated.", "The remaining notes are on the crystal's structure and ground state.", "The gap in r²SCAN is typically 20 to 30% too narrow, by our tests."], "caution": "Some of these results are doubtful; see the notes after them.", "values": {"static_permittivity": 7.97, "electronic_permittivity": 2.66, "ionic_permittivity": 5.31, "refractive_index": 1.63, "principal_refractive_indices": [1.603, 1.624, 1.663], "birefringence": 0.06, "reflectance_below_the_gap": 0.057, "electronic_polarisability_Å3_per_formula_unit": 11.0, "static_permittivity_tensor": [[9.65, 1.92, -0.41], [1.92, 7.67, 0.27], [-0.41, 0.27, 6.58]], "electronic_permittivity_tensor": [[2.71, 0.07, -0.06], [0.07, 2.66, 0], [-0.06, 0, 2.61]], "born_charges_e": [{"site": "Na", "mean": 1.15, "tensor": [[1.15, -0.02, 0.07], [-0.07, 1.14, 0], [0.06, -0.03, 1.16]]}, {"site": "Zn", "mean": 2.43, "tensor": [[2.21, 0.07, -0.11], [0.21, 2.56, -0.03], [-0.1, -0.03, 2.53]]}, {"site": "H", "mean": 0.96, "tensor": [[1.76, 0.86, -0.59], [0.67, 0.74, -0.28], [-0.14, -0.08, 0.37]]}, {"site": "P1", "mean": 3.49, "tensor": [[3.56, -0.12, -0.34], [0.03, 3.72, 0.4], [-0.12, -0.06, 3.19]]}, {"site": "P2", "mean": 3.53, "tensor": [[3.92, 0.1, 0.28], [-0.09, 3.27, -0.02], [-0.32, 0.28, 3.4]]}, {"site": "O1", "mean": -1.64, "tensor": [[-2.24, -0.28, -0.29], [-0.21, -1.32, 0.13], [-0.32, 0.14, -1.36]]}, {"site": "O2", "mean": -1.7, "tensor": [[-1.41, -0.14, 0.4], [-0.13, -2.06, 0.38], [0.38, 0.42, -1.64]]}, {"site": "O3", "mean": -1.57, "tensor": [[-1.31, -0.04, 0.08], [0.01, -1.09, -0.16], [0.16, -0.09, -2.32]]}, {"site": "O4", "mean": -1.72, "tensor": [[-2.45, -0.89, -0.36], [-0.66, -1.23, -0.02], [-0.43, -0.22, -1.47]]}, {"site": "O5", "mean": -1.62, "tensor": [[-1.18, -0.18, -0.08], [-0.3, -2.4, -0.5], [-0.1, -0.3, -1.29]]}, {"site": "O6", "mean": -1.53, "tensor": [[-1.6, -0.36, 0.28], [-0.36, -1.67, 0.41], [0.28, 0.28, -1.3]]}, {"site": "O7", "mean": -1.79, "tensor": [[-2.42, 1.0, 0.66], [0.9, -1.67, -0.32], [0.65, -0.31, -1.27]]}], "infrared_active_frequencies_cm-1": [92, 111, 127, 157, 174, 185, 199, 209, 226, 234, 254, 296, 335, 365, 377, 415, 467, 501, 513, 543, 565, 591, 718, 919, 977, 993, 1033, 1071, 1076, 1141, 1201, 1400, 2196], "permittivity_that_each_adds": [0.7, 0.17, 0.16, 0.34, 0.19, 0.46, 0.4, 0.32, 0.21, 0.17, 0.2, 0.12, 0.06, 0.02, 0.12, 0.27, 0.11, 0.16, 0.28, 0.03, 0.02, 0.02, 0.02, 0.13, 0.07, 0.08, 0.06, 0.09, 0.1, 0.04, 0.06, 0.01, 0.11], "other_optical_frequencies_cm-1": [84, 100, 107, 125, 130, 137, 149, 163, 181, 196, 207, 222, 258, 264, 301, 336, 357, 383, 406, 477, 500, 520, 551, 562, 602, 738, 913, 986, 1021, 1048, 1070, 1110, 1136, 1179, 1386, 2202], "highest_polar_longitudinal_frequency_cm-1": 2341}, "structure": {"cell": {"a": 6.523, "b": 6.484, "c": 6.687, "alpha": 83.99, "beta": 66.47, "gamma": 87.5}, "sites": [["Na", "2i", 0.1885, 0.3411, 0.261], ["Zn", "2i", 0.2177, 0.8527, 0.8768], ["H", "2i", 0.0773, 0.7145, 0.2973], ["P", "2i", 0.2384, 0.3588, 0.7804], ["P", "2i", 0.3353, 0.8785, 0.3647], ["O", "2i", 0.1171, 0.4098, 0.6291], ["O", "2i", 0.1352, 0.1698, 0.9459], ["O", "2i", 0.1626, 0.8825, 0.5948], ["O", "2i", 0.2292, 0.7944, 0.2162], ["O", "2i", 0.2648, 0.5372, 0.8968], ["O", "2i", 0.452, 0.0794, 0.2522], ["O", "2i", 0.4851, 0.2906, 0.6223]], "relaxed_in": "r²SCAN", "starting_structure": "a calculated one from the Materials Project"}, "ground_state": {"method": "r²SCAN", "program": "dft", "energy_above_hull_meV_per_atom": 0, "magnetic_order": "none"}, "notes_on_the_results": {"notes": ["Of the 5.31 that the ions add to the mean permittivity, 0.70 comes from the vibration at 92 cm⁻¹ (kinetic energy 82% Na) and 0.46 from that at 185 cm⁻¹ (40% O, 31% Zn and 24% Na). The polar vibrations' mean frequency, weighted by what each adds and taken over inverse squares, is 174 cm⁻¹.", "The lowest optical vibration's kinetic energy is 85% Na, and the highest one's 89% H.", "A proton lies in a short hydrogen bond, which harmonic vibrations describe poorly.", "The structure's symmetry forbids piezoelectricity."], "on_the_method": {"known_error": "In our tests against measurements, in r²SCAN, electronic permittivities of main-group and closed-shell compounds were typically 4% too high (65 crystals), and static ones under 20 were 4% off (85, mostly measured at room temperature), but no tested crystal was molecular or hydrogen-bonded."}}, "run_times": {"this_property": ["r²SCAN DFPT Γ-point phonons, permittivity and Born charges with their ground state (24 atoms, 48 k-points, further k-points of its own for the field's response): 2.0 min on 16 vCPUs (Intel Xeon)."]}}